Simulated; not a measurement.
{"formula": "CaLu2O4", "space_group": "Cmcm", "property": "lattice thermal conductivity", "of": {"temperature_K": 300}, "method": {"name": "the phonons' Boltzmann equation with three-phonon, four-phonon and isotope scattering, and wave-like tunnelling between branches, on forces from r²SCAN", "program": "The DFT code, phono3py 4.13 and FourPhonon 1.3, with our own scripts for the force constants", "known_error": "In our test of r²SCAN near 300 K on 44 crystals that are bonded in three dimensions, it lay typically 13% above single crystals' measured values and 50% above polycrystals', and one in ten was off by a factor of 2."}, "notes": ["The crystal is taken as perfectly ordered, and any mixing of its elements on one kind of site, as in a solid solution, would usually lower the conductivity, and greatly if their masses differ widely.", "The conductivity is a mean over directions, for the perfect lattice as it is at 0 K, whether or not that survives to this temperature.", "The force constants were fitted to the forces in 100 randomly displaced supercells, with Born charges found by perturbation theory with r²SCAN.", "The strongest bonds set the cubic forces' share, which says little of a loosely held atom.", "The carriers' medians are weighted by the heat that each mode carries, and that of the free path needn't be the product of the other two. These medians follow whichever modes still carry the heat, so more scattering can raise them.", "Branches are counted from the lowest at each wavevector.", "The phonons' mesh has 650 wavevectors, and a listed mode's share of the heat is that of all its equivalent wavevectors together. The modes nearest Γ also stand for the longer waves that the mesh misses, so their shares, and those of the lowest frequencies, depend on the mesh.", "Tunnelling between branches is in the conductivity, and is left out of the shares of the heat and of the medians.", "Wavevectors q are in the reciprocal axes of the conventional cell.", "The remaining notes are on the crystal's structure and ground state.", "The gap in r²SCAN is typically 20 to 30% too narrow, by our tests."], "caution": "Some of these results are doubtful; see the notes after them.", "values": {"conductivity_W_per_m_K": 6.9, "conductivity_by_axis_W_per_m_K": {"a": 9.9, "b": 5.6, "c": 5.2}, "isotopically_pure_conductivity_W_per_m_K": 6.9, "conductivity_in_100_nm_grains_W_per_m_K": 5.1, "conductivity_by_axis_within_one_100_nm_grain_W_per_m_K": {"a": 8.2, "b": 3.5, "c": 3.6}, "frequency_below_which_heat_is_carried_in_100_nm_grains_cm-1": {"50%": 92, "90%": 233}, "percent_of_heat_by_the_lowest_three_branches_in_100_nm_grains": 37, "lattice_thermal_diffusivity_mm2_per_s": 2.7, "isochoric_heat_capacity_MJ_per_m3_K": 2.56, "heat_carriers": {"median_free_path_nm": 23, "median_speed_km_per_s": 2.7, "median_lifetime_ps": 8.5, "percent_of_heat_capacity_that_carries_half_the_heat": 1.8}, "frequency_below_which_heat_is_carried_cm-1": {"50%": 70, "90%": 209}, "percent_of_heat_by_frequency_cm-1": {"0 to 50": 32, "50 to 100": 35, "100 to 150": 16, "150 to 200": 6, "200 to 250": 4, "250 to 300": 2, "over 300": 5}, "percent_of_heat_by_branch": {"1": 12, "2": 21, "3": 15, "4": 9, "5": 8, "6": 3, "7 to 42": 32}, "modes_that_carry_the_most_heat": [{"branch": 3, "at": "q = (0, 1/5, 0)", "equivalent_wavevectors": 2, "frequency_cm-1": 36, "speed_km_per_s": 5.7, "lifetime_ps": 46, "percent_of_heat": 2.6}, {"branch": 2, "at": "q = (1/13, 1/5, 1/5)", "equivalent_wavevectors": 8, "frequency_cm-1": 43, "speed_km_per_s": 3.4, "lifetime_ps": 34, "percent_of_heat": 2.4}, {"branch": 2, "at": "q = (1/13, 1/5, 0)", "equivalent_wavevectors": 4, "frequency_cm-1": 36, "speed_km_per_s": 3.6, "lifetime_ps": 47, "percent_of_heat": 2.2}, {"branch": 4, "at": "q = (0, 1/5, 1/5)", "equivalent_wavevectors": 4, "frequency_cm-1": 49, "speed_km_per_s": 5.2, "lifetime_ps": 25, "percent_of_heat": 2.0}, {"branch": 2, "at": "q = (0, 1/5, 1/5)", "equivalent_wavevectors": 4, "frequency_cm-1": 25, "speed_km_per_s": 2.7, "lifetime_ps": 90, "percent_of_heat": 2.0}, {"branch": 2, "at": "q = (1/13, 0, 1/5)", "equivalent_wavevectors": 4, "frequency_cm-1": 32, "speed_km_per_s": 3.7, "lifetime_ps": 39, "percent_of_heat": 1.9}, {"branch": 3, "at": "q = (0, 0, 1/5)", "equivalent_wavevectors": 2, "frequency_cm-1": 33, "speed_km_per_s": 5.1, "lifetime_ps": 42, "percent_of_heat": 1.9}, {"branch": 2, "at": "q = (0, 1/5, 0)", "equivalent_wavevectors": 2, "frequency_cm-1": 21, "speed_km_per_s": 3.3, "lifetime_ps": 77, "percent_of_heat": 1.4}], "heat_capacity_weighted_anharmonic_linewidth_percent_of_frequency": 2.2, "cubic_forces_at_classical_thermal_displacements_percent_of_harmonic": 15, "four_phonon_percent_of_heat_carrying_phonons_scattering": 11, "tunnelling_percent_of_conductivity": 5}, "structure": {"cell": {"a": 3.231, "b": 10.742, "c": 10.746}, "sites": [["Ca", "4c", 0, 0.1129, 0.25], ["Lu", "8f", 0, 0.3675, 0.074], ["O", "4a", 0, 0, 0], ["O", "4c", 0, 0.4622, 0.25], ["O", "8f", 0, 0.267, 0.6127]], "relaxed_in": "r²SCAN", "starting_structure": "a guess, made by putting other elements into a known structure and scaling its cell"}, "ground_state": {"method": "r²SCAN", "program": "dft", "energy_above_hull_meV_per_atom": 44, "magnetic_order": "none"}, "notes_on_the_results": {"notes": ["The conductivity would be 14% higher without four-phonon scattering, and 2% lower in the relaxation-time approximation.", "Our own correction for the longest sound waves, which phono3py's mesh samples poorly, gives 9% of the conductivity.", "The grains' walls are taken to scatter every phonon. The conductivity in grains includes 0.36 W/(m K) of tunnelling, which was calculated again with the walls' scattering added to the modes' widths. The values by axis within one grain include tunnelling.", "Tunnelling isn't calculated again for the mean values without four-phonon scattering and with one isotope of each element, but is held at 0.36 W/(m K).", "By the fitted force constants, the lowest optical mode at Γ is 36 cm⁻¹, moving the atoms mostly along a, with 91% of its kinetic energy on Lu; and the lowest mode of the waves that double the cell, at q = (0, 0, 1/2), is 26 cm⁻¹, moving the atoms mostly along a, with 84% of its kinetic energy on Lu and 12% on O. Under 40 cm⁻¹ the fit can be off by tens of cm⁻¹, and can hide a weak instability. A mode can be low because its atoms are heavy, so these shares needn't show which atom is held most loosely.", "A separate calculation of its harmonic spectrum, by frozen waves, found no imaginary mode at its own wavevectors.", "The remaining notes are on the crystal's structure and ground state.", "Another structure of this formula, a measured one (COD 2002246) in space group Pnma, lies 12 meV per atom below the crystal."]}, "run_times": {"this_property": ["Drawing of randomly displaced supercells: 2 s on 4 vCPUs (AMD EPYC).", "r²SCAN single point, 30 runs: from 12 s (42 atoms, 2×2×2 k-mesh) to 39 s (56 atoms, 6 k-points) on 4 vCPUs (AMD EPYC), summing to 10 min.", "r²SCAN single point, 74 runs: from 9 s (42 atoms, 12 k-points) to 25 s (70 atoms, 12 k-points) on 16 vCPUs (AMD EPYC), summing to 16 min.", "r²SCAN DFPT permittivity and Born charges with their ground state (14 atoms, 80 k-points, further k-points of its own for the field's response): 11 s on 16 vCPUs (AMD EPYC).", "phono3py and FourPhonon, phonon Boltzmann transport with three-phonon scattering and randomly sampled four-phonon processes, after a fit of force constants to given forces (14 atoms, 650 three-phonon q-points): 4.0 min on 16 vCPUs (AMD EPYC).", "Together these used 6.2 vCPU-hours."]}}